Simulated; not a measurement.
{"formula": "Rb2BaNpTe4", "space_group": "P2/m", "property": "relaxed structure and formation energy", "method": {"name": "r²SCAN+rVV10", "program": "dft", "known_error": "On compounds of Pa to Cm in our tests, with or without rVV10, it missed over 50 measured formation enthalpies by 0.07 to 0.08 eV per atom and 147 volumes by 2.2% on average."}, "notes": ["A learned potential took the relaxation's first steps, and DFT finished it. No distortion of lower symmetry was looked for, except any that an order of spins or orbitals brings, so the crystal may be unstable against one.", "The values with spin–orbit coupling rest on a further run, with no atom moved and the spins started along c. All the others leave it out. With Pa to Cm we haven't tested the coupling's effect on the formation energy against measurement, and it can differ much between functionals and between programs.", "The hull is built from a list of measured and predicted phases of these elements, in the same method. Most of those were relaxed by a learned potential and then loosely by DFT, which in a few left the potential's cell as it was.", "In our tests the cohesive energies of Th to Cm missed by up to 1 eV per atom.", "A label such as Rb1 counts that element's sites, in the structure's order.", "The formation energy is relative to bcc Rb, bcc Ba, α-Np and trigonal Te.", "Our list of phases has no other structure of this formula, so none was compared.", "A partly filled 5f shell has several states in r²SCAN, and a calculation can end in one that is up to 0.1 eV per atom above the lowest, with another gap and another ranking of the magnetic orders.", "The moments on neptunium are the spins alone, without the orbital moment, which opposes the spin and is usually as large or larger. The real moments on neptunium, and their order, may be quite different, or they may vanish.", "Neptunium has no stable isotope, so this crystal is radioactive.", "Its gap is called direct or indirect in the zone of the magnetic cell, which is twice as large as the crystal's primitive cell and folds its bands.", "r²SCAN+rVV10 can choose the wrong magnetic order, or give one to a crystal that really has none."], "caution": "Some of these results are doubtful; see the notes after them.", "values": {"formation_energy_eV_per_atom": -1.436, "energy_above_hull_meV_per_atom": 67, "cohesive_energy_eV_per_atom": 3.79, "band_gap_eV": 0.46, "gap_is_direct": false, "least_direct_gap_eV": 0.62, "density_g_per_cm3": 5.29, "volume_Å3_per_atom": 41.45, "magnetic_order": "antiferromagnetic", "kind_of_order_is_decided_in_this_method": true, "net_moment_μB_per_formula_unit": 0.0, "formation_energy_with_spin_orbit_eV_per_atom": -1.442, "band_gap_with_spin_orbit_eV": 0.46, "dimensions_of_bonding": 3, "is_polar": false, "nearest_neighbours_Å": {"Np–Te": 3.04, "Ba–Te": 3.42, "Rb–Te": 3.56}, "neighbours": {"Rb1": "6 Te (4 at 3.81 and 2 at 3.89 Å) [RbTe₆ octahedron, angles 76 to 104°]", "Rb2": "6 Te at 3.56 Å [RbTe₆ octahedron, angles 76 to 104°]", "Ba": "6 Te (4 at 3.42 and 2 at 3.43 Å) [BaTe₆ octahedron, angles 79 to 101°]", "Np": "6 Te (2 at 3.04 and 4 at 3.15 Å) [NpTe₆ octahedron, angles 83 to 97°]", "Te1": "1 Np at 3.04 Å, 2 Ba at 3.42 Å and 3 Rb (2 at 3.56 and 1 at 3.89 Å)", "Te2": "2 Np at 3.15 Å, 1 Ba at 3.43 Å and 3 Rb (1 at 3.56 and 2 at 3.81 Å)"}, "lowest_mixture_of_other_formulas": [{"formula": "RbNpTe2", "space_group": "R-3m", "share_of_atoms": 0.5, "formation_energy_eV_per_atom": -1.432, "structure_is_from": "Alexandria"}, {"formula": "BaTe", "space_group": "Fm-3m", "share_of_atoms": 0.25, "formation_energy_eV_per_atom": -2.114, "structure_is_from": "the Materials Project"}, {"formula": "Rb2Te2", "space_group": "Pbam", "share_of_atoms": 0.25, "formation_energy_eV_per_atom": -1.033, "structure_is_from": "the Materials Project"}], "energy_above_that_mixture_meV_per_atom": 67}, "structure": {"cell": {"a": 8.455, "b": 4.709, "c": 8.731, "beta": 107.49}, "sites": [["Rb", "1a", 0, 0, 0], ["Rb", "1e", 0.5, 0.5, 0], ["Ba", "1f", 0, 0.5, 0.5], ["Np", "1g", 0.5, 0, 0.5], ["Te", "2m", 0.2718, 0, 0.7113], ["Te", "2n", 0.2905, 0.5, 0.2981]], "relaxed_in": "r²SCAN+rVV10", "before_relaxation": {"source": "a calculated one from the Alexandria database", "space_group": "P2/m", "cell": {"a": 8.456, "b": 4.786, "c": 8.929, "beta": 107.79}, "sites": [["Rb", "1a", 0, 0, 0], ["Rb", "1e", 0.5, 0.5, 0], ["Ba", "1f", 0, 0.5, 0.5], ["Np", "1g", 0.5, 0, 0.5], ["Te", "2m", 0.2736, 0, 0.7096], ["Te", "2n", 0.2956, 0.5, 0.3022]]}}, "notes_on_the_results": {"notes": ["Through its 6 Te, Ba shares edges with 2 Ba and 4 Np. Through its 6 Te, Np shares edges with 4 Ba and 2 Np. That count leaves out Rb.", "Spin–orbit coupling changes the gap by at most a third, and on average narrows the direct gaps by under a third of the least one, so the bands are taken not to be inverted by it.", "In r²SCAN+rVV10, a gap as narrow as this crystal's is often half the real one, or less."]}, "run_times": {"relaxation_and_ground_state": ["The learned potential PET-OMat, first guess at the structure, which DFT may not use (8 atoms): 8 s on 4 vCPUs (AMD EPYC).", "r²SCAN+rVV10 single point, 7 runs (8 atoms, spin-polarised): from 48 s (36 k-points, light settings) to 60 s (40 k-points, light settings) on 4 vCPUs, summing to 6.2 min.", "r²SCAN+rVV10 single point, 9 runs (spin-polarised): from 17 s (16 atoms, 24 k-points, light settings) to 2.0 min (32 atoms, 12 k-points, light settings) on 16 vCPUs, summing to 6.3 min.", "r²SCAN+rVV10 relaxation, 4 runs (spin-polarised): from 56 s (8 atoms, 140 k-points, 3 steps) to 2.8 min (8 atoms, 54 k-points, 7 steps) on 16 vCPUs, summing to 7.7 min.", "r²SCAN+rVV10 single point with band energies, 3 runs (16 atoms, spin-polarised): from 35 s (18 k-points, bands at 12 k-points) to 2.8 min (70 k-points, bands at 53 k-points) on 16 vCPUs, summing to 6.1 min.", "r²SCAN+rVV10+SOC single point with band energies, 2 runs (16 atoms, 18 k-points): 9.2 min (bands at 12 k-points) and 25 min (with a search for the band edges over many further k-points) on 16 vCPUs.", "Together these used 15 vCPU-hours."]}}